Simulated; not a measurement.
{"formula": "Ba2YCu3O7", "space_group": "Pmmm", "property": "sound speeds, the Debye temperature, and rough estimates of the thermal conductivity", "method": {"name": "Christoffel's equation for sound, starting from the crystal as relaxed in r²SCAN+D3", "program": "dft", "run_in": "r²SCAN+D3", "by_quantity": ["Debye temperature, longitudinal speed of sound, transverse speed of sound: r²SCAN+D3, from the elastic constants"], "in_general": "The elastic constants, from strained cells in the ground state's own method, give the speeds and the Debye temperature. Cahill's model gives the conductivity of a glass, and Slack's formula a rough one for the crystal, with no scattering calculated and the anharmonicity guessed from Poisson's ratio. In our test on 51 measured crystals, with r²SCAN's elastic constants, Slack's was typically off by a factor of 2.6, either way. The ground state's own program gives the stresses. Our own scripts fit the elastic constants to them, and apply the published formulas.", "caveats": ["The ground state's runs didn't search the filling of the open d or f shell, so a state of lower energy, perhaps with a gap, may have been missed."]}, "structure": {"cell": {"a": 3.807, "b": 3.858, "c": 11.561}, "sites": [["Ba", "2q", 0, 0, 0.318], ["Y", "1a", 0, 0, 0], ["Cu", "1h", 0.5, 0.5, 0.5], ["Cu", "2t", 0.5, 0.5, 0.146], ["O", "1d", 0.5, 0, 0.5], ["O", "2r", 0, 0.5, 0.1226], ["O", "2s", 0.5, 0, 0.1228], ["O", "2t", 0.5, 0.5, 0.3403]], "relaxed_in": "r²SCAN+D3", "starting_structure": "a measured one from the Crystallography Open Database"}, "values": {"longitudinal_sound_speed_of_a_polycrystal_in_km/s": 5.86, "shear_sound_speed_of_a_polycrystal_in_km/s": 3.23, "Debye_mean_of_the_sound_speeds_in_km/s": 3.57, "highest_sound_speed_in_any_direction_in_km/s": 6.76, "lowest_sound_speed_in_any_direction_in_km/s": 2.76, "acoustic_impedance_of_a_polycrystal_in_MRayl": 38.1, "Debye_temperature_from_the_elastic_constants_in_K": 451, "least_lattice_thermal_conductivity_at_300_K_by_Cahill's_model_in_W/(m_K)": 1.07, "lattice_thermal_conductivity_at_300_K_by_Slack's_formula_in_W/(m_K)": null}, "notes_on_the_results": {"notes": ["Sound, from the elastic constants by the DFT code's r²SCAN+D3: in a polycrystal 5.86 km/s lengthwise and 3.23 in shear, from a bulk modulus of 132 GPa, a shear modulus of 68.2 GPa and a density of 6.51 g/cm³. Its acoustic impedance is 38.1 MRayl.", "The three waves' speeds in km/s are 6.15, 3.92 and 2.76 along a; 6.51, 3.92 and 3.04 along b; 5.21, 3.04 and 2.76 along c. Over all directions they range from 2.76 to 6.76.", "Debye temperature: 451 K, from a mean speed of 3.57 km/s, which is over the single crystal's directions and weights the slowest waves most.", "Cahill's model gives 1.07 W/(m K) at 300 K for the conductivity that its lattice would have as a glass, which is roughly the least that it could have.", "In r²SCAN+D3 it is a metal, whose electrons carry and scatter heat, so Slack's estimate is left out."]}, "run_times": {"this_calculation": ["r²SCAN+D3 relaxation in a fixed cell for the elastic constants, 7 runs (26 atoms, 10×10×10 k-mesh, spin-polarised): from 7.2 min (4 steps) to 24 min (7 steps) on 16 vCPUs, summing to 2.3 h."]}}